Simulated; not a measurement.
{"formula": "EuCu5Al7", "space_group": "Imm2", "property": "orbital make-up of the electronic states", "method": {"name": "r²SCAN, with Löwdin's projections of the states", "program": "our DFT code", "known_error": "In our tests on 61 crystals, our DFT code and VASP agreed within 0.05 eV on a centre and 1 point on a share nine times in ten, but another choice of orbitals often changes a share by 10 to 60% of itself, and typically moves a centre by 0.1 eV, or by 0.3 for an early metal's d and 0.7 for a metal's p."}, "notes": ["Our DFT code projects the states on free atoms' orbitals, made orthogonal by Löwdin's method, and our own script averages over energy, so counts and shares are approximate.", "A shell's centre is the mean energy of the middle 80% of its filled states, over all its element's atoms, and its marks are the means around their 10% and 90% points. Its count includes its share of the bonds, so a formally empty shell has one too.", "Energies are from the Fermi level, and states are counted down to −12 eV, or −17 for Eu 5d and Al 3p. A shell may have gaps between its marks, so its centre is a mean and needn't be a level. Weight in a distant band can pull a mark far out, and the centre too.", "Densities of states are of both spins, and are converged to about 5%, except beside narrow peaks and in dips. Those at the Fermi level are averaged over about 0.1 eV, so beside a steep edge they take in its tail.", "The rest of the states lies in shells that aren't named, such as most elements' outer s, or in no orbital, as between the atoms. Most metals' empty p shells aren't projected on, so their neighbours' counts and shares take in part of that weight.", "The d shell of Eu is wide enough to take in part of the neighbours' states, so its weight in the filled states and at the Fermi level can be too high.", "These states are calculated without spin–orbit coupling, which would split Eu 4f.", "The remaining notes are on the crystal's structure and ground state.", "r²SCAN puts Eu's filled 4f levels too high, which narrows the gap of a compound of divalent Eu or closes it, and its volume can be 5% too small. It also binds trivalent Eu too weakly, by about 0.6 eV for each Eu atom beyond its usual error, in our test against measurement.", "r²SCAN can choose the wrong magnetic order in a metal."], "structure": {"cell": {"a": 5.067, "b": 8.756, "c": 8.7}, "sites": [["Eu", "2a", 0, 0, 0], ["Cu", "2b", 0, 0.5, 0.2712], ["Cu", "8e", 0.2486, 0.252, 0.7494], ["Al", "2a", 0, 0, 0.3509], ["Al", "2a", 0, 0, 0.655], ["Al", "2b", 0, 0.5, 0.7286], ["Al", "4d", 0, 0.2868, 0.4942], ["Al", "4d", 0, 0.349, 0.009]], "relaxed_in": "r²SCAN", "starting_structure": "a guess, made by putting other elements into another crystal's structure, and relaxing or resizing it with learned potentials"}, "values": {"filled_shells": {"Eu 5d": {"electrons_per_atom": 2.5, "centre_eV": -2.89, "lower_mark_eV": -7.1, "upper_mark_eV": -0.6}, "Eu 4f": {"electrons_per_atom": 6.7, "centre_eV": -0.43, "lower_mark_eV": -0.6, "upper_mark_eV": -0.3}, "Cu 3d": {"electrons_per_atom": 9.7, "centre_eV": -3.83, "lower_mark_eV": -5.0, "upper_mark_eV": -2.7}, "Al 3p": {"electrons_per_atom": 2.3, "centre_eV": -3.93, "lower_mark_eV": -8.2, "upper_mark_eV": -0.9}}, "states_at_the_fermi_level_per_eV_per_atom": 0.29, "mean_states_per_eV_per_atom_in_ranges_from_the_fermi_level": {"−1.5 to 0 eV": 0.67, "−0.3 to 0 eV": 0.44, "0 to 0.3 eV": 0.26, "0 to 1.5 eV": 0.25}, "shares_at_the_fermi_level_percent": {"Al 3p": 42, "Eu 4f": 19, "Eu 5d": 12, "Cu 3d": 10, "the rest": 17}, "states_at_the_fermi_level_per_eV_per_atom_of_its_element": {"Eu 5d": 0.46, "Eu 4f": 0.74, "Cu 3d": 0.075, "Al 3p": 0.23}}, "ground_state": {"method": "r²SCAN", "program": "our DFT code", "energy_above_hull_meV_per_atom": 0, "magnetic_order": "antiferromagnetic"}, "notes_on_the_results": {"notes": ["Within 1.5 eV of the Fermi level the density of states, per eV and atom and averaged over about 0.1 eV, is highest (1.89) at −0.40 eV. It stays above half of that from −0.58 to −0.28 eV. Within 1.5 eV of the Fermi level it is lowest (0.21) at +0.50 eV."]}, "run_times": {"this_property": ["Our DFT code, r²SCAN single point with density of states (26 atoms, 6×6×6 k-mesh, 11×11×11 k-mesh for the density of states, spin-polarised): 9.8 min on 16 vCPUs (Intel Xeon)."]}}